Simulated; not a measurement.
{"formula": "Bi7Sb5", "space_group": "Cm", "property": "relaxed structure and formation energy", "method": {"name": "r²SCAN+rVV10", "program": "dft"}, "notes": ["A learned potential took the relaxation's first steps, and DFT finished it. No distortion of lower symmetry was looked for, except any that an order of spins or orbitals brings, so the crystal may be unstable against one.", "The values with spin–orbit coupling rest on a further run, with no atom moved. All the others leave it out. In our tests on four compounds of Pb, formation energies lay 0.12 eV per atom below measured enthalpies on average without the coupling, and 0.03 below with it.", "The hull is built from a list of measured and predicted phases of these elements, in the same method. Most of those were relaxed by a learned potential and then loosely by DFT, which in a few left the potential's cell as it was.", "Without spin–orbit coupling, which lowers free atoms of Tl, Pb, Bi and Po, the cohesive energy is too high.", "A label such as Bi1 counts that element's sites, in the structure's order.", "The formation energy is relative to rhombohedral Bi and rhombohedral Sb.", "Our list of phases has no other structure of this formula, so none was compared."], "caution": "Some of these results are doubtful; see the notes after them.", "values": {"formation_energy_eV_per_atom": -0.006, "energy_above_hull_meV_per_atom": null, "cohesive_energy_eV_per_atom": 2.66, "band_gap_eV": 0.0, "states_at_fermi_level_per_eV_per_atom": null, "unenhanced_sommerfeld_coefficient_mJ_per_K2_per_mol_of_atoms": null, "density_g_per_cm3": 8.53, "volume_Å3_per_atom": 33.59, "magnetic_order": "none", "formation_energy_with_spin_orbit_eV_per_atom": 0.02, "band_gap_with_spin_orbit_eV": 0.0, "states_at_fermi_level_with_spin_orbit_per_eV_per_atom": null, "dimensions_of_bonding": 3, "is_polar": true, "nearest_neighbours_Å": {"Bi–Sb": 2.99, "Bi–Bi": 3.06}, "neighbours": {"Bi1 and Bi4": "5 Sb (3 at 2.99 to 3.01 and 2 at 3.49 to 3.50 Å) and 1 Bi at 3.49 Å", "Bi2": "6 Bi (1 at 3.06, 2 at 3.07 and 3 at 3.49 Å) [octahedron, uneven bonds, angles 80 to 95°]", "Bi3 and Bi5": "5 Sb (2 at 2.99 and 3 at 3.43 to 3.49 Å) and 1 Bi at 3.06 to 3.07 Å", "Sb1, Sb2 and Sb3": "6 Bi (3 at 2.99 to 3.01 and 3 at 3.43 to 3.50 Å) [octahedron, uneven bonds, angles 79 to 96°]"}, "lowest_mixture_of_other_formulas": null, "energy_above_that_mixture_meV_per_atom": null}, "structure": {"cell": {"a": 7.696, "b": 13.342, "c": 8.261, "beta": 108.13}, "sites": [["Bi", "2a", 0, 0, 0], ["Bi", "2a", 0.2364, 0, 0.7014], ["Bi", "2a", 0.5069, 0, 0.4967], ["Bi", "4b", 0.0039, 0.3323, 0.001], ["Bi", "4b", 0.4983, 0.3305, 0.4959], ["Sb", "2a", 0.7348, 0, 0.1992], ["Sb", "4b", 0.2354, 0.3332, 0.6967], ["Sb", "4b", 0.2364, 0.1655, 0.199]], "relaxed_in": "r²SCAN+rVV10", "before_relaxation": {"source": "a guess, made by putting other elements into another crystal's structure, and relaxing or resizing it with learned potentials", "space_group": "Cm", "cell": {"a": 7.684, "b": 13.295, "c": 8.564, "beta": 107.37}, "sites": [["Bi", "2a", 0, 0, 0], ["Bi", "2a", 0.2298, 0, 0.6883], ["Bi", "2a", 0.5043, 0, 0.4906], ["Bi", "4b", 0.001, 0.3327, 0.0005], ["Bi", "4b", 0.4945, 0.3301, 0.4907], ["Sb", "2a", 0.729, 0, 0.1897], ["Sb", "4b", 0.2286, 0.3331, 0.6822], ["Sb", "4b", 0.2316, 0.1661, 0.1905]]}}, "notes_on_the_results": {"notes": ["The strongest bonds, judged by their lengths, form a three-dimensional network, which would be layers without the Bi–Sb bonds of 3.43 Å or more.", "The relaxed crystal is itself among the listed phases, one built by analogy with a form of Y₆BiSb₅.", "No moments survive from a start with parallel spins.", "It has no gap, as the valence and conduction bands overlap, by at least 0.03 eV.", "With spin–orbit coupling it has no gap, as the valence and conduction bands overlap by at least 0.05 eV. Without it there is none, as they overlap by at least 0.03 eV. The two overlaps come from different k-points, so a change in them needn't all be the coupling's.", "Its bands, in r²SCAN+rVV10, touch or overlap only slightly, and that functional can close a real gap.", "No value is given for the states at the Fermi level or the Sommerfeld coefficient, since the k-mesh may be too coarse for them."], "on_the_method": {"known_error": "On compounds with a large volume per atom in our tests, it missed measured formation enthalpies by 0.06 eV per atom and volumes by 1.7% on average. Its competing phases and elements may have used any of our builds. Put on one zero, their energies agreed within 0.13 meV per atom in nine of ten, but about one magnetic run in fifty ended in another state."}}, "run_times": {"relaxation_and_ground_state": ["The learned potential PET-MAD, first guess at the structure, which DFT may not use (12 atoms): 12 s on 4 vCPUs (AMD EPYC).", "r²SCAN+rVV10 single point, 2 runs (12 atoms): 14 s (40 k-points, light settings) and 25 s (3×3×3 k-mesh, spin-polarised) on 4 vCPUs (AMD EPYC).", "r²SCAN+rVV10 single point (12 atoms, 40 k-points, spin-polarised, light settings): 7 s on 16 vCPUs (AMD EPYC).", "r²SCAN+rVV10 relaxation, 2 runs (12 atoms): 20 s (48 k-points, 9 steps) and 29 s (100 k-points, 6 steps) on 16 vCPUs (AMD EPYC).", "r²SCAN+rVV10 single point with band energies, 3 runs (12 atoms, 4×4×4 k-mesh): from 17 s (bands at 61 k-points) to 28 s (bands at 120 k-points) on 16 vCPUs (AMD EPYC), summing to 70 s.", "r²SCAN+rVV10 single point with density of states (12 atoms, 48 k-points, 384-point k-mesh for the density of states): 33 s on 16 vCPUs (AMD EPYC).", "r²SCAN+rVV10+SOC single point with density of states (12 atoms, 48 k-points, 384-point k-mesh for the density of states): 5.2 min on 16 vCPUs (AMD EPYC).", "r²SCAN+rVV10+SOC single point with band energies (12 atoms, 48 k-points, bands at 11 k-points): 33 s on 16 vCPUs (AMD EPYC).", "Together these used 2.3 vCPU-hours."]}}